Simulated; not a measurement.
{"formula": "FrRb3I4", "space_group": "Cmmm", "property": "refractive index and optical absorption", "method": {"name": "r²SCAN with spin–orbit coupling, by independent particles, with the shift that would give HSE06's gap without the coupling, and without excitons, local fields or phonons", "program": "dft", "known_error": "In our tests it missed 15 measured gaps of compounds of Tl, Pb or Bi by 0.4 eV on average, mostly too low, and eight refractive indices were 4% too high."}, "notes": ["Each transition is smeared by 0.1 eV, which limits how well an onset is placed.", "The onsets rest on HSE06's gap, which is too narrow in such halides, and leave out excitons, which lower a real edge and so take back part of that error. In our tests on five, that gap lay from 1.5 eV under the measured edge of absorption to 0.3 above it.", "The remaining notes are on the crystal's structure and ground state.", "Nearly all the compounds of Fr from which the hull is built are copies of like elements' compounds, so a missing competing phase is likelier than usual.", "The gap of a halide in r²SCAN+rVV10 is typically 25 to 35% too narrow, by our tests.", "With spin–orbit coupling a gap in r²SCAN+rVV10 is usually too narrow, so it needn't be nearer the real one than the gap without."], "structure": {"cell": {"a": 10.558, "b": 14.886, "c": 5.246}, "sites": [["Fr", "2a", 0, 0, 0], ["Rb", "2b", 0.5, 0, 0], ["Rb", "4f", 0.25, 0.25, 0.5], ["I", "4h", 0.2643, 0, 0.5], ["I", "4i", 0, 0.257, 0]], "relaxed_in": "r²SCAN+rVV10", "starting_structure": "a guess, made by putting other elements into another crystal's structure, with its cell estimated from like compounds, by learned potentials and a fit to DFT's volumes"}, "values": {"refractive_index_at_long_wavelengths": 1.71, "electronic_permittivity": 2.91, "refractive_index_at_589_nm": 1.75, "refractive_index_at_589_nm_by_polarisation": {"along a": 1.75, "along b": 1.75, "along c": 1.74}, "birefringence_at_long_wavelengths": 0.002, "birefringence_at_589_nm": 0.002, "abbe_number": 26, "onset_of_direct_absorption_at_1_per_μm_eV": 4.49, "onset_above_band_gap_eV": 0.04, "onset_of_direct_absorption_at_10_per_μm_eV": 5.39, "direct_absorption_at_589_nm_per_μm": 0, "efficiency_of_an_ideal_solar_cell_0.5_μm_thick_by_direct_absorption_percent": 0.0}, "ground_state": {"method": "r²SCAN+rVV10", "program": "dft", "energy_above_hull_meV_per_atom": 21, "magnetic_order": "none"}, "notes_on_the_results": {"notes": ["Every transition is moved up by 0.40 eV, which without the coupling would make the least direct gap 4.77 eV, as in HSE06. The coupling narrows r²SCAN's least direct gap by 0.32 eV, to 4.05 eV, which the shift makes 4.45 eV. It narrows r²SCAN's band gap by 0.32 eV, and the same change turns the 4.77 eV in HSE06 into 4.45 eV.", "The polarisations' onsets lie close together: their spread, from where one reaches 1 per μm to where all do, is 0.02 eV.", "Up to 11 eV, the mean ε₂, smoothed by 0.1 eV, has peaks of 4.0 at 6.8 eV and 4.3 at 8.4 eV.", "Without the coupling, by the same functional and shift, absorption would reach 1 per μm at 4.79 eV, which is 0.02 eV above its band gap of 4.77 eV; the index at 589 nm would be 1.74; the Abbe number would be 27.0; a film's efficiency would be 0.0%."]}, "run_times": {"this_property": ["r²SCAN single point, 2 runs (8 atoms): 15 s (32 k-points) and 25 s (96 k-points) on 4 vCPUs (Intel Xeon).", "r²SCAN single point with band energies, 2 runs (8 atoms, 32 k-points): 17 s (bands at 4 k-points) and 39 s (bands at 52 k-points) on 4 vCPUs (Intel Xeon).", "HSE06 single point with band energies (8 atoms, 12 k-points, bands at 4 k-points): 16 s on 16 vCPUs (Intel Xeon).", "r²SCAN+SOC single point with band energies (8 atoms, 32 k-points, with a search for the band edges over many further k-points): 2.6 min on 16 vCPUs (Intel Xeon).", "r²SCAN+SOC single point with independent-particle optics (8 atoms, 54 k-points, 1,458-point k-mesh for the optics, 134 empty bands): 23 min on 32 vCPUs (Intel Xeon).", "r²SCAN single point with independent-particle optics (8 atoms, 54 k-points, 1,458-point k-mesh for the optics, 67 empty bands): 2.9 min on 16 vCPUs (Intel Xeon).", "r²SCAN single point with independent-particle optics (8 atoms, 54 k-points, 67 empty bands, k·p interpolation between the k-points): 6.6 min on 4 vCPUs (Intel Xeon).", "Together these used 14 vCPU-hours."]}}